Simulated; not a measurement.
{"formula": "Gd2Ge2O7", "space_group": "C2/m", "property": "band gap", "method": {"name": "HSE06, without phonons or spin–orbit coupling", "program": "dft"}, "notes": ["HSE06 with spin–orbit coupling isn't set up here for magnets.", "The remaining notes are on the crystal's structure and ground state.", "r²SCAN can choose the wrong magnetic order, or give one to a crystal that really has none."], "caution": "The crystal's structure or ground state is in some doubt; see the notes after the results.", "values": {"band_gap_eV": 5.75, "gap_type": "direct", "valence_top_at": "Γ", "conduction_bottom_at": "Γ", "least_direct_gap_eV": 5.75, "band_gap_with_spin_orbit_eV": null}, "structure": {"cell": {"a": 7.114, "b": 9.245, "c": 4.968, "beta": 101.85}, "sites": [["Gd", "4g", 0, 0.3043, 0], ["Ge", "4i", 0.2268, 0, 0.4124], ["O", "2c", 0, 0, 0.5], ["O", "4i", 0.3937, 0, 0.7232], ["O", "8j", 0.2405, 0.1559, 0.2171]], "relaxed_in": "r²SCAN", "starting_structure": "a calculated one from the Alexandria database"}, "ground_state": {"method": "r²SCAN", "program": "dft", "energy_above_hull_meV_per_atom": 18, "band_gap_eV": 4.57, "magnetic_order": "antiferromagnetic"}, "notes_on_the_results": {"notes": ["The remaining notes are on the crystal's structure and ground state.", "The crystal lies 18 meV per atom above another structure of this formula, one from OQMD in space group P4_12_12.", "Another structure of this formula, a measured one (COD 1528084) in space group P1, lies 11 meV per atom below the crystal."], "on_the_method": {"known_error": "In our tests on crystals other than halides to which it gave 4 to 6 eV, HSE06 missed 14 measured band gaps by 0.4 eV on average, nearly always too narrow, and 28 edges of absorption by as much, either way."}}, "run_times": {"this_property": ["HSE06 single point with band energies (11 atoms, 36 k-points, bands at 4 k-points, spin-polarised): 31 s on 16 vCPUs (AMD EPYC)."]}}